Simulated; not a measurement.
{"formula": "Bi2WO6", "space_group": "Pca2_1", "property": "Pockels effect", "method": {"name": "r²SCAN perturbation theory for χ⁽²⁾, the Raman tensors, the Born charges and the vibrations at Γ, in a clamped cell at 0 K and at low optical frequency", "program": "The DFT code, with our own scripts for combining those by Veithen, Gonze and Ghosez's formula", "known_error": "In our tests on ten bulk crystals with gaps over 1.5 eV in r²SCAN, a main entry was typically 16% from the measured one and 0.6 to 1.3 times it, but three or four times off against films of AlN and GaN, and other entries were rougher."}, "notes": ["r is in Voigt's notation, with x, y and z along a, b and c. Symmetry gives the entries that aren't listed, and all change sign in the inverted crystal.", "Each largest value is over all polarisations of the light and directions of the field. The field's sense, which isn't given, is the one that makes r positive, and its parts' signs follow that.", "A field E changes the refractive index n by −n³rE/2.", "A direction in square brackets is a lattice vector's.", "Where a cation has a lone pair, as Pb, Bi and Sn can, r²SCAN can greatly overstate the polar distortion, as it did in PbTiO₃ and Sn₂P₂S₆.", "The tests that give the known error had no compound of Bi.", "The values leave out spin–orbit coupling."], "values": {"largest_r_pm_per_V": 13.0, "largest_n3r_pm_per_V": 174, "largest_n3r_over_the_permittivity_along_the_field_pm_per_V": 4.74, "of_the_largest_r": {"light_polarised": "along [101]", "field": "along [101]", "electrons_part_pm_per_V": 1.2, "ions_part_pm_per_V": 11.8, "clamped_permittivity_along_the_field": 37.4, "vibrations_that_give_most": [{"frequency_cm-1": 270, "part_pm_per_V": 2.07, "kinetic_energy": "91% on O"}, {"frequency_cm-1": 56, "part_pm_per_V": 1.86, "kinetic_energy": "44% on Bi, 43% on W and 13% on O"}, {"frequency_cm-1": 232, "part_pm_per_V": 1.7, "kinetic_energy": "89% on O"}]}, "of_the_largest_n3r_over_the_permittivity": {"light_polarised": "at θ = 49° from z and φ = 0° from x", "field": "at θ = 34° from z and φ = 0° from x", "refractive_index": 2.377, "r_pm_per_V": 12.8, "electrons_part_pm_per_V": 1.17, "ions_part_pm_per_V": 11.6, "clamped_permittivity_along_the_field": 36.1, "vibrations_that_give_most": [{"frequency_cm-1": 270, "part_pm_per_V": 2.5, "kinetic_energy": "91% on O"}, {"frequency_cm-1": 56, "part_pm_per_V": 1.46, "kinetic_energy": "44% on Bi, 43% on W and 13% on O"}]}, "r_pm_per_V": {"r13": -9.61, "r51": -9.16, "r33": -8.82, "r42": -5.31, "r23": -4.66}, "electrons_parts_pm_per_V": {"r13": -0.75, "r51": -0.78, "r33": -1.08, "r42": -0.53, "r23": -0.51}, "ions_parts_pm_per_V": {"r13": -8.86, "r51": -8.38, "r33": -7.74, "r42": -4.77, "r23": -4.15}, "refractive_indices_for_light_polarised": {"along a": 2.394, "along b": 2.401, "along c": 2.355}}, "structure": {"cell": {"a": 5.48, "b": 16.569, "c": 5.5}, "sites": [["Bi", "4a", 0.0228, 0.0768, 0], ["Bi", "4a", 0.0242, 0.5768, 0.4917], ["W", "4a", -0.0042, 0.7503, 0.0297], ["O", "4a", 0.0701, 0.1422, 0.6092], ["O", "4a", 0.0755, 0.643, 0.0977], ["O", "4a", 0.2149, 0.7694, 0.7952], ["O", "4a", 0.2283, 0.2688, 0.8498], ["O", "4a", 0.2356, 1.0003, 0.2863], ["O", "4a", 0.2352, 0.5005, 0.7766]], "relaxed_in": "r²SCAN", "starting_structure": "a measured one from the Crystallography Open Database"}, "ground_state": {"method": "r²SCAN", "program": "dft", "energy_above_hull_meV_per_atom": 0, "magnetic_order": "none"}, "notes_on_the_results": {"notes": ["The electrons' response keeps r²SCAN's own gap, which is about 2.6 eV on its k-mesh, though a mesh can miss the band edges. The cell is clamped, as above its acoustic resonances, so the part that a piezoelectric strain adds is left out.", "The product n³r is largest for about the same light and field as r.", "The remaining notes are on the crystal's structure and ground state.", "Without spin–orbit coupling, a wide gap in r²SCAN of an oxide of Bi is typically within about 10% of the measured edge of absorption."]}, "run_times": {"this_property": ["r²SCAN DFPT Raman tensors and χ⁽²⁾ with their ground state (36 atoms, 18 k-points, further k-points of its own for the field's response): 7.4 min on 16 vCPUs (AMD EPYC).", "r²SCAN DFPT Γ-point phonons, permittivity and Born charges with their ground state (36 atoms, 32 k-points, further k-points of its own for the field's response): 10 s on one H100 GPU.", "Together these used 2.0 vCPU-hours and 10 s of an H100."]}}